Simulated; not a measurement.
{"material": "amorphous SiO₂/largely crystalline HfO₂ with an oxide layer of 50% Mg and 50% Zr", "family": "dipole layers between amorphous silica and largely crystalline hafnia", "design": {"dopant": "Zr", "codopant": "Mg", "share": 50}, "added_cations_1e14_per_cm2": {"Mg": 3.63, "Zr": 3.63}, "method": "Learned potentials made this structure. NEP89 quenched the two films, and PET-MAD relaxed them, and then, with every mass set to 25 u, melted the middle of the stack at 5000 K, held it at 3200 K for 4.5 ps, cooled it to 1400 K in 9 ps and then to 100 K, and relaxed it. r²SCAN at 500 eV (PAW, Γ point, dipole correction) then relaxed it for up to 12 steps, towards 0.12 eV/Å. Atoms tagged 0 stayed where the potentials put them, and those tagged 2 moved as one body. The undoped stacks' and crystalline oxides' values were calculated beforehand in the DFT code, with the same PAW files. A threshold shift is the vacuum step of a blank, which is the same stack with a layer of HfO₂, less this stack's.", "check_against_measurements": "This method missed its check: for six elements, differences between mean shifts were 0.32 V off, where 0.25 was allowed and predicting no change gives 0.44. That supports a large change's direction, and not its size. The other quantities are unchecked. No measured shift was compared for Zr.", "limits": "There is no silicon channel, gate metal or fixed charge, and the layer was put at the interface by hand. The potentials have no explicit long-range electrostatics. PET-MAD's energies favour large dipoles more than r²SCAN's do, so it probably exaggerates differences between layers. The slab's free faces can set its gap. The melt's height is fixed by an assumed volume for each oxide, which the added thickness mostly repeats.", "note": "This is one small glass. Its step scatters from glass to glass by 0.6 to 1.2 V, depending on the layer, so only the mean of many is a prediction. A state's shares are as the DFT code divides it among the atoms, and another division would give other shares.", "zero_of_the_shifts": "The blank only adds HfO₂ to HfO₂, which should shift nothing, yet its vacuum step lies 0.26 ± 0.05 V from that of the stack with no layer, for an unknown cause. So the zero of these shifts is unsure by about that much, and those from the blank were mostly more negative than the measured ones. This layer's mean shift is negative from the blank and positive from the stack with no layer, so the calculation doesn't show which way it moves a threshold.", "threshold_shift_of_all_cells_V": {"mean": -0.186, "standard_error": 0.068, "cells": 127, "mean_from_the_stack_with_no_layer": 0.075}, "r2SCAN": {"vacuum_step_hafnia_less_silica_eV": 0.223, "slab_gap_eV": 3.508, "highest_filled_state_shares": {"O": 0.95, "Si": 0.0, "Hf": 0.05, "Zr": 0.0, "Mg": 0.0}, "lowest_empty_state_shares": {"O": 0.47, "Si": 0.07, "Hf": 0.1, "Zr": 0.33, "Mg": 0.04}, "threshold_shift_V": -1.278, "largest_force_left_eV_per_angstrom": 0.112, "dopants": {"Mg": {"effective_coordination_number": 3.9, "oxygen_bond_angstrom": 2.021, "share_of_its_oxygens_on_Si": 0.53, "share_of_its_oxygens_on_Hf": 0.47}, "Zr": {"effective_coordination_number": 4.22, "oxygen_bond_angstrom": 2.018, "share_of_its_oxygens_on_Si": 0.44, "share_of_its_oxygens_on_Hf": 0.56}}, "Si_O_Si_bridges": 40, "oxygens_on_one_Si": 17, "O_O_bonds": 0}, "structure_from_the_learned_potentials": {"cell_angstrom": [10.5, 10.5, 29.0], "elements": "O Si O O O Si Si Si Si O O Si O O Si O O Si O O O Si O O O O O Si Si Si O O O O O Si O Si O Si O O O Si Si O O O Si Si O O Si O Si O O O O O O Si O O Si O O O O O O Si Hf O O Hf O Hf O Hf O O Hf O Hf O O O O O Hf Hf Hf O O Hf O O O Hf O Hf O Hf O O O O Hf Hf Hf Hf O Hf O O O Hf O O O O O Hf O Hf O O O O Hf O O O O Hf O O O O O Hf O O Zr O O O O O O Zr O Mg Zr Mg Mg O O Mg O O Zr O", "tags": "00010110100001111010110111100011010001011100000110011110100001100101011122221121112222111111222122112222111122111222211221212211111221112122221111111111111111111111", "positions_angstrom": [[9.705, 2.914, 5.475], [5.353, 4.503, 6.886], [2.316, 9.972, 6.0], [6.436, 3.402, 10.539], [0.91, 6.389, 7.816], [10.096, 5.893, 12.874], [6.758, 9.872, 11.078], [0.956, 6.766, 6.216], [3.337, 8.179, 13.504], [6.154, 0.969, 8.082], [7.594, 1.298, 5.913], [10.492, 2.656, 8.626], [0.578, 3.699, 7.53], [7.566, 8.616, 10.465], [5.03, 2.669, 11.41], [1.484, 7.463, 10.096], [2.414, 0.047, 10.492], [9.18, 1.547, 6.252], [5.446, 9.966, 10.127], [6.654, 5.392, 6.507], [0.584, 4.905, 12.078], [2.787, 0.44, 12.037], [1.204, 1.643, 9.003], [1.431, 0.973, 12.834], [4.114, 9.29, 17.69], [5.93, 2.743, 12.827], [8.618, 5.237, 12.941], [7.882, 5.614, 7.512], [3.874, 9.891, 6.536], [2.011, 6.292, 9.001], [10.374, 7.474, 12.322], [6.63, 6.172, 10.288], [5.508, 2.968, 6.369], [2.372, 8.191, 14.787], [10.183, 0.298, 5.902], [0.75, 9.684, 6.465], [4.953, 0.424, 5.834], [7.833, 7.208, 9.794], [9.308, 1.839, 7.85], [0.081, 7.903, 10.76], [0.045, 9.648, 10.531], [4.139, 4.026, 11.534], [0.666, 5.363, 5.393], [6.073, 1.426, 6.516], [3.725, 6.947, 6.699], [9.153, 5.271, 6.668], [5.13, 4.514, 8.507], [2.258, 5.009, 9.874], [1.449, 1.286, 14.487], [10.303, 4.247, 6.209], [4.221, 5.457, 6.241], [9.73, 2.913, 10.006], [1.163, 0.033, 9.454], [7.362, 7.944, 14.508], [6.316, 4.712, 9.616], [3.804, 10.355, 8.101], [9.192, 10.414, 13.528], [2.442, 7.147, 5.763], [4.506, 8.368, 6.462], [0.769, 9.697, 8.099], [0.193, 8.203, 6.0], [6.209, 8.966, 14.111], [7.765, 0.651, 10.918], [7.91, 7.113, 8.163], [4.909, 0.551, 9.05], [3.281, 9.568, 12.711], [7.689, 4.542, 8.733], [4.627, 1.86, 9.949], [3.37, 6.848, 8.295], [3.12, 6.89, 12.575], [9.411, 6.994, 10.095], [9.73, 10.001, 14.933], [0.936, 6.57, 23.168], [0.927, 2.568, 21.6], [0.935, 5.093, 21.784], [4.434, 1.316, 23.18], [6.01, 6.728, 16.625], [9.399, 10.096, 18.169], [2.685, 5.42, 23.6], [1.147, 2.539, 19.377], [4.483, 4.714, 17.375], [5.335, 4.633, 14.568], [6.183, 3.979, 22.074], [6.186, 0.168, 23.607], [0.932, 1.313, 23.18], [7.932, 10.347, 21.786], [8.015, 3.603, 17.888], [2.495, 3.863, 19.912], [6.161, 9.048, 19.928], [0.648, 8.788, 17.674], [6.267, 4.929, 18.31], [6.981, 1.078, 16.297], [7.934, 6.569, 23.171], [4.43, 7.817, 21.593], [0.934, 10.348, 21.779], [8.06, 7.052, 16.141], [2.682, 2.61, 23.555], [7.929, 2.57, 21.595], [9.956, 1.226, 19.204], [7.239, 4.105, 14.033], [6.186, 7.859, 23.548], [7.933, 1.318, 23.179], [4.435, 10.344, 21.792], [2.684, 3.978, 22.079], [9.733, 3.654, 19.902], [9.752, 8.399, 15.307], [2.977, 1.417, 15.079], [7.985, 6.11, 18.275], [6.183, 9.231, 22.076], [9.683, 9.234, 22.065], [9.686, 4.93, 18.228], [0.953, 7.572, 16.02], [0.798, 10.469, 15.191], [4.434, 6.564, 23.175], [2.677, 7.862, 23.546], [9.676, 2.614, 23.556], [7.929, 7.819, 21.586], [1.073, 7.841, 19.492], [2.643, 9.124, 20.02], [9.685, 5.424, 23.598], [4.433, 5.093, 21.785], [10.112, 6.196, 16.701], [9.684, 7.865, 23.536], [4.31, 8.168, 19.346], [4.43, 2.566, 21.595], [2.682, 9.23, 22.071], [0.58, 2.596, 14.827], [2.288, 1.333, 18.274], [0.923, 3.883, 17.632], [7.613, 0.796, 18.307], [7.601, 7.733, 19.507], [9.685, 0.17, 23.596], [6.184, 5.418, 23.599], [10.443, 6.242, 19.449], [5.797, 6.574, 19.394], [8.068, 2.394, 19.473], [2.679, 0.168, 23.599], [5.198, 1.624, 17.031], [7.933, 5.097, 21.783], [0.936, 7.819, 21.582], [6.181, 2.61, 23.55], [9.682, 3.981, 22.079], [6.407, 3.699, 19.871], [9.563, 8.921, 19.877], [4.486, 5.956, 15.734], [2.678, 4.269, 14.044], [6.103, 10.19, 15.168], [2.764, 6.838, 18.925], [8.952, 0.195, 16.198], [2.36, 5.921, 16.308], [7.497, 2.495, 15.098], [2.546, 5.115, 11.912], [7.9, 5.195, 15.546], [9.547, 0.443, 11.801], [3.582, 0.575, 17.025], [7.925, 2.29, 9.801], [4.198, 2.913, 13.959], [3.865, 1.612, 12.274], [6.316, 9.542, 12.591], [2.714, 4.988, 18.314], [0.334, 5.99, 14.362], [8.056, 8.583, 17.721], [1.186, 4.442, 15.347], [4.828, 8.011, 14.198]]}, "structure_after_r2SCAN": {"cell_angstrom": [10.5, 10.5, 29.0], "elements": "O Si O O O Si Si Si Si O O Si O O Si O O Si O O O Si O O O O O Si Si Si O O O O O Si O Si O Si O O O Si Si O O O Si Si O O Si O Si O O O O O O Si O O Si O O O O O O Si Hf O O Hf O Hf O Hf O O Hf O Hf O O O O O Hf Hf Hf O O Hf O O O Hf O Hf O Hf O O O O Hf Hf Hf Hf O Hf O O O Hf O O O O O Hf O Hf O O O O Hf O O O O Hf O O O O O Hf O O Zr O O O O O O Zr O Mg Zr Mg Mg O O Mg O O Zr O", "tags": "00010110100001111010110111100011010001011100000110011110100001100101011122221121112222111111222122112222111122111222211221212211111221112122221111111111111111111111", "positions_angstrom": [[9.705, 2.914, 5.475], [5.353, 4.503, 6.886], [2.316, 9.972, 6.0], [6.442, 3.404, 10.53], [0.91, 6.389, 7.816], [10.071, 5.901, 12.751], [6.779, 9.9, 11.031], [0.956, 6.766, 6.216], [3.327, 8.188, 13.404], [6.154, 0.969, 8.082], [7.594, 1.298, 5.913], [10.492, 2.656, 8.626], [0.578, 3.699, 7.53], [7.588, 8.632, 10.45], [5.003, 2.684, 11.378], [1.488, 7.493, 10.057], [2.453, 0.023, 10.422], [9.18, 1.547, 6.252], [5.458, 9.955, 10.089], [6.654, 5.392, 6.507], [0.551, 4.931, 11.925], [2.76, 0.457, 11.963], [1.204, 1.643, 9.003], [1.371, 0.996, 12.697], [4.131, 9.379, 17.538], [5.887, 2.7, 12.788], [8.583, 5.268, 12.8], [7.882, 5.614, 7.512], [3.874, 9.891, 6.536], [2.011, 6.292, 9.001], [10.366, 7.503, 12.272], [6.637, 6.183, 10.28], [5.508, 2.968, 6.369], [2.374, 8.165, 14.689], [10.183, 0.298, 5.902], [0.75, 9.684, 6.465], [4.953, 0.424, 5.834], [7.844, 7.219, 9.792], [9.308, 1.839, 7.85], [0.086, 7.935, 10.723], [0.059, 9.677, 10.499], [4.166, 4.078, 11.449], [0.666, 5.363, 5.393], [6.073, 1.426, 6.516], [3.725, 6.947, 6.699], [9.153, 5.271, 6.668], [5.13, 4.514, 8.507], [2.242, 4.993, 9.843], [1.392, 1.285, 14.358], [10.303, 4.247, 6.209], [4.221, 5.457, 6.241], [9.727, 2.859, 10.019], [1.17, 0.033, 9.437], [7.344, 7.996, 14.383], [6.307, 4.721, 9.625], [3.804, 10.355, 8.101], [9.154, 10.4, 13.35], [2.442, 7.147, 5.763], [4.506, 8.368, 6.462], [0.769, 9.697, 8.099], [0.193, 8.203, 6.0], [6.178, 9.008, 14.024], [7.765, 0.683, 10.836], [7.91, 7.113, 8.163], [4.909, 0.551, 9.05], [3.247, 9.602, 12.662], [7.689, 4.542, 8.733], [4.633, 1.87, 9.92], [3.37, 6.848, 8.295], [3.109, 6.903, 12.472], [9.427, 7.006, 10.059], [9.691, 9.972, 14.751], [0.904, 6.631, 22.988], [0.896, 2.629, 21.42], [0.904, 5.154, 21.604], [4.402, 1.377, 23.001], [5.96, 6.765, 16.47], [9.369, 10.139, 17.999], [2.654, 5.48, 23.42], [1.12, 2.584, 19.209], [4.433, 4.755, 17.216], [5.297, 4.644, 14.462], [6.152, 4.04, 21.894], [6.154, 0.228, 23.427], [0.9, 1.374, 23.0], [7.9, 10.407, 21.606], [7.97, 3.633, 17.719], [2.444, 3.929, 19.728], [6.138, 9.098, 19.745], [0.605, 8.837, 17.503], [6.224, 4.965, 18.139], [6.989, 1.144, 16.13], [7.903, 6.63, 22.991], [4.399, 7.878, 21.413], [0.902, 10.409, 21.599], [8.027, 7.088, 16.009], [2.651, 2.67, 23.375], [7.897, 2.63, 21.415], [9.934, 1.285, 18.999], [7.212, 4.136, 13.914], [6.155, 7.92, 23.368], [7.902, 1.378, 22.999], [4.403, 10.405, 21.612], [2.652, 4.038, 21.899], [9.695, 3.698, 19.732], [9.739, 8.375, 15.127], [2.919, 1.416, 14.942], [7.945, 6.142, 18.123], [6.152, 9.292, 21.896], [9.651, 9.294, 21.885], [9.636, 4.973, 18.087], [0.924, 7.583, 15.902], [0.756, 10.447, 15.018], [4.403, 6.625, 22.996], [2.646, 7.923, 23.366], [9.645, 2.674, 23.377], [7.898, 7.88, 21.406], [1.045, 7.912, 19.328], [2.618, 9.183, 19.838], [9.653, 5.485, 23.418], [4.402, 5.154, 21.605], [10.075, 6.2, 16.533], [9.653, 7.925, 23.356], [4.287, 8.221, 19.184], [4.399, 2.626, 21.415], [2.651, 9.291, 21.891], [0.519, 2.588, 14.7], [2.298, 1.404, 18.108], [0.86, 3.901, 17.456], [7.592, 0.839, 18.124], [7.563, 7.774, 19.34], [9.654, 0.23, 23.416], [6.152, 5.478, 23.419], [10.424, 6.302, 19.261], [5.756, 6.623, 19.212], [8.038, 2.44, 19.304], [2.648, 0.228, 23.419], [5.195, 1.77, 16.775], [7.902, 5.157, 21.603], [0.904, 7.879, 21.402], [6.149, 2.671, 23.37], [9.65, 4.042, 21.9], [6.375, 3.748, 19.697], [9.532, 8.987, 19.702], [4.43, 5.997, 15.584], [2.63, 4.239, 13.945], [6.054, 10.234, 15.069], [2.725, 6.919, 18.708], [8.912, 0.165, 16.012], [2.309, 5.915, 16.168], [7.596, 2.52, 14.921], [2.535, 5.093, 11.901], [7.823, 5.224, 15.422], [9.579, 0.59, 11.694], [3.608, 0.655, 16.878], [7.904, 2.314, 9.735], [4.178, 2.891, 13.945], [3.797, 1.657, 12.199], [6.279, 9.607, 12.522], [2.673, 5.051, 18.146], [0.303, 5.957, 14.231], [8.033, 8.606, 17.553], [1.112, 4.43, 15.264], [4.818, 8.028, 14.086]]}, "run_times": ["melt and quench of 2 cells with the learned potential PET-MAD, 64 runs (164 atoms): 2,145 to 4,724 s each on 4 vCPUs (AMD EPYC, Intel Xeon).", "r²SCAN relaxation, 127 runs (164 atoms): 98 to 1,416 s each on 16 vCPUs (AMD EPYC, Intel Xeon).", "HSE06 single point, 4 runs (164 atoms): 370 to 740 s each on 16 vCPUs (AMD EPYC, Intel Xeon)."]}